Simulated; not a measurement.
{"formula": "Li3PoO3(OH)", "space_group": "P2_1/m", "property": "spin–orbit splittings at the band edges", "method": {"name": "r²SCAN with spin–orbit coupling", "program": "dft", "known_error": "In our tests on 11 semiconductors with no atom heavier than tellurium, r²SCAN's split-off energies were typically 5% under the measured ones (in Carrier and Wei, arXiv:cond-mat/0403409), while its gaps are usually too narrow, and its spin splittings have had only one test against measurement (Sakano et al., arXiv:1205.3005)."}, "notes": ["The bands, and so the gap, were made self-consistent with spin–orbit coupling, with no atom moved.", "The crystal has an inversion, which with time reversal keeps every level twofold, so no band's spins are split.", "Coordinates of k are in the reciprocal axes of the conventional cell.", "The remaining notes are on the crystal's structure and ground state.", "Nearly all the compounds of Po from which the hull is built are copies of like elements' compounds, so a missing competing phase is likelier than usual.", "Without spin–orbit coupling, the gap in r²SCAN+rVV10 of a compound of Pb, Bi or Po can be far wider than the real one, as it is in PbTe and Bi₂Te₃.", "With spin–orbit coupling a gap in r²SCAN+rVV10 is usually too narrow, so it needn't be nearer the real one than the gap without."], "structure": {"cell": {"a": 5.493, "b": 6.33, "c": 6.181, "beta": 111.65}, "sites": [["Li", "2e", 0.1973, 0.25, 0.1404], ["Li", "4f", 0.2598, 0.5132, 0.8507], ["Po", "2e", 0.6823, 0.25, 0.6308], ["O", "2e", 0.0672, 0.25, 0.8065], ["O", "2e", 0.9569, 0.25, 0.2986], ["O", "4f", 0.409, 0.512, 0.1991], ["H", "2e", 0.0593, 0.25, 0.4635]], "relaxed_in": "r²SCAN+rVV10", "starting_structure": "a guess, made by putting other elements into another crystal's structure, with its cell estimated from like compounds, by learned potentials and a fit to DFT's volumes"}, "values": {"r²SCAN_gap_without_the_coupling_eV": 3.97, "r²SCAN_gap_with_the_coupling_eV": 3.62, "valence_top_at": "zone-boundary point k = (0, 0, 0.5)", "conduction_bottom_at": "near k = (0.45, 0, −0.3)", "valence_spin_splitting_meV": 0, "valence_spin_splitting_coefficient_α_eV_Å": 0, "conduction_spin_splitting_meV": 0, "conduction_spin_splitting_coefficient_α_eV_Å": 0}, "ground_state": {"method": "r²SCAN+rVV10", "program": "dft", "energy_above_hull_meV_per_atom": 0, "magnetic_order": "none"}, "notes_on_the_results": {"notes": ["Without the coupling, neither edge is a threefold level that lies clear of the other bands, so no split-off energy is given."]}, "run_times": {"this_property": ["r²SCAN single point (18 atoms, 48 k-points): 19 s on 4 vCPUs (Intel Xeon).", "r²SCAN single point (18 atoms, 180 k-points): 9 s on 16 vCPUs (AMD EPYC).", "r²SCAN single point with band energies, 2 runs (18 atoms, 48 k-points): 7 s (bands at 55 k-points) and 12 s (bands at 125 k-points) on 16 vCPUs.", "r²SCAN single point with band energies (18 atoms, 48 k-points, bands at 15 k-points): 14 s on 4 vCPUs (Intel Xeon).", "r²SCAN+SOC single point with band energies (18 atoms, 48 k-points, with a search for the band edges over many further k-points): 3.4 min on 16 vCPUs (AMD EPYC).", "Together these used 64 vCPU-minutes."]}}